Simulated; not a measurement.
{"formula": "Cu2TeS", "space_group": "R3m", "property": "orbital make-up of the electronic states", "method": {"name": "r²SCAN, with Löwdin's projections of the states", "program": "our DFT code", "known_error": "In our tests on 61 crystals, our DFT code and VASP agreed within 0.05 eV on a centre and 1 point on a share nine times in ten, but another choice of orbitals often changes a share by 10 to 60% of itself, and typically moves a centre by 0.1 eV, or by 0.3 for an early metal's d and 0.7 for a metal's p."}, "notes": ["Our DFT code projects the states on free atoms' orbitals, made orthogonal by Löwdin's method, and our own script averages over energy, so counts and shares are approximate.", "A shell's centre is the mean energy of the middle 80% of its filled states, over all its element's atoms, and its marks are the means around their 10% and 90% points. Its count includes its share of the bonds, so a formally empty shell has one too.", "Energies are from the Fermi level, and states are counted down to −12 eV, or −17 for Te 5s, Te 5p and S 3p. A shell may have gaps between its marks, so its centre is a mean and needn't be a level. Weight in a distant band can pull a mark far out, and the centre too.", "Densities of states are of both spins, and are converged to about 5%, except beside narrow peaks and in dips. Those at the Fermi level are averaged over about 0.1 eV, so beside a steep edge they take in its tail.", "The rest of the states lies in shells that aren't named, such as most elements' outer s, or in no orbital, as between the atoms. Most metals' empty p shells aren't projected on, so their neighbours' counts and shares take in part of that weight.", "These states are calculated without spin–orbit coupling, which would split Te 5p."], "caution": "The crystal's structure or ground state is in some doubt; see the notes after the results.", "values": {"filled_shells": {"Cu 3d": {"electrons_per_atom": 9.6, "centre_eV": -2.73, "lower_mark_eV": -4.2, "upper_mark_eV": -1.2}, "Te 5s": {"electrons_per_atom": 1.9, "centre_eV": -11.49, "lower_mark_eV": -12.2, "upper_mark_eV": -7.2}, "Te 5p": {"electrons_per_atom": 4.4, "centre_eV": -3.02, "lower_mark_eV": -5.3, "upper_mark_eV": -0.4}, "S 3p": {"electrons_per_atom": 4.9, "centre_eV": -3.6, "lower_mark_eV": -5.3, "upper_mark_eV": -0.6}}, "states_at_the_fermi_level_per_eV_per_atom": 0.82, "mean_states_per_eV_per_atom_in_ranges_from_the_fermi_level": {"−1.5 to 0 eV": 0.89, "−0.3 to 0 eV": 0.86, "0 to 0.3 eV": 0.73, "0 to 1.5 eV": 0.33}, "shares_at_the_fermi_level_percent": {"Te 5p": 38, "Cu 3d": 33, "S 3p": 25, "the rest": 4}, "states_at_the_fermi_level_per_eV_per_atom_of_its_element": {"Cu 3d": 0.54, "Te 5s": 0.016, "Te 5p": 1.24, "S 3p": 0.81}}, "structure": {"cell": {"a": 3.809, "c": 19.74}, "sites": [["Cu", "3a", 0, 0, 0], ["Cu", "3a", 0, 0, 0.4721], ["Te", "3a", 0, 0, 0.6038], ["S", "3a", 0, 0, 0.1112]], "relaxed_in": "r²SCAN", "starting_structure": "a calculated one from the Alexandria database"}, "ground_state": {"method": "r²SCAN", "program": "our DFT code", "energy_above_hull_meV_per_atom": 39, "magnetic_order": "none"}, "repeats": [{"of": "the analysis of the shells", "report": ["Our own script projected VASP's r²SCAN states of our DFT code's structure on free atoms' orbitals, made orthogonal by Löwdin's method, so counts and shares are approximate.", "Filled states per atom, of the shells that this analysis covers, with their centre, and in brackets their mean energies around the 10% and the 90% mark: Cu 3d, 9.6 electrons at −2.73 eV (−4.20 to −1.25); Te 5s, 1.9 electrons at −11.49 eV (−12.18 to −7.29); Te 5p, 4.5 electrons at −3.01 eV (−5.25 to −0.35); S 3p, 4.9 electrons at −3.59 eV (−5.32 to −0.65).", "Energies are from the Fermi level, and states are counted down to −12 eV, or −17 for Te 5s, Te 5p and S 3p. A shell may have gaps between its marks, and a little weight in a distant band can pull either one far out."]}, {"of": "the analysis of the Fermi level", "report": ["Our own script projected VASP's r²SCAN states of our DFT code's structure on free atoms' orbitals, made orthogonal by Löwdin's method, so counts and shares are approximate.", "States at the Fermi level, per eV and per atom of each element: Cu 3d 0.539, Te 5s 0.015, Te 5p 1.250 and S 3p 0.810. So the states there are 33% Cu 3d, 38% Te 5p, 25% S 3p and 4% in other orbitals.", "All the states, of both spins, per eV and atom: 0.822 at the Fermi level. Below it they average 0.865 over 0.3 eV and 0.886 over 1.5 eV, and above it 0.734 and 0.332.", "Within 1.5 eV of the Fermi level, and averaged over about 0.1 eV, that density is highest (1.10) at −1.40 eV. It is lowest (0.046) at the upper end of that range."]}], "notes_on_the_results": {"notes": ["Within 1.5 eV of the Fermi level the density of states, per eV and atom and averaged over about 0.1 eV, is highest (1.10) at −1.40 eV. Within 1.5 eV of the Fermi level it is lowest (0.046) at the upper end of that range.", "The remaining notes are on the crystal's structure and ground state.", "Another structure of this formula, one from Alexandria in space group P-4m2, lies 38 meV per atom below the crystal."]}, "run_times": {"this_property": ["Our DFT code, r²SCAN single point with density of states (4 atoms, 11×11×11 k-mesh, 20×20×20 k-mesh for the density of states): 19 s on 16 vCPUs (Intel Xeon)."]}}